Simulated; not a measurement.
{"fragment": "F2", "formula": "F2", "face": "CsCl-type RuSi(110)", "about": "Part of a network of reactions for the thermal atomic layer deposition of RuSi on itself. The slab was cut from the crystal at rev-vdW-DF2's lattice (a = 2.931 Å), and is 6.3 Å thick, with its lowest 50% of atoms held and Ru and Si outermost. In rev-vdW-DF2 it had the lowest surface energy of 8 endings of 5 low-index faces that aren't polar, each in its smallest cell, at chemical potentials midway between those of the film's equilibria with its two neighbouring solids. In rev-vdW-DF2's tests of this slab with Cl, CO and an adatom, a finer k-mesh than the energies' moved an energy of adsorption by up to 0.03 eV (1.5%), a wider cell (where the site was the same) by 0.02 eV (1.1%), and more held layers by 0.04 eV (2.2%), where the percentages are of those energies' mean size. The film is taken to be this form of the crystal, though it may grow in another, or be amorphous.", "method": "Plane-wave PAW DFT. rev-vdW-DF2 made the structures and vibrations, from starts that learned potentials proposed, and r²SCAN+rVV10, optB88-vdW and RPBE are single points on those structures. optB88-vdW is close kin to rev-vdW-DF2, so their agreement shows little, and RPBE has no dispersion, so it binds large fragments too weakly. A star marks what is adsorbed. Each fragment is alone in its cell on a clean face, where a film that grows is crowded and rough. Energies are electronic, with no zero-point energy unless they say so. The slab is Ru32Si32, with its lowest 32 atoms held, in a cell of 0.97 nm² by 22.5 Å, with a dipole correction. Its k-mesh is 2×2 shifted for structures and 3×3 for energies, which are extrapolated from a Gaussian smearing of 0.2 eV. Each energy had a search for lower electronic states. rev-vdW-DF2's also tested for a magnet, and the other methods have spin only where it found one. Free molecules and solids were relaxed in rev-vdW-DF2 too, in cells and meshes of their own, and each method has one cutoff for them and the slab. Atoms count as bonded within 1.22 times the sum of their covalent radii plus 0.1 Å, and hollows of different stacking aren't told apart. Wavenumbers are with the slab held still, so by the reduced mass the stretch of a bond to one of its atoms is too low, by up to about half where that atom is much the lighter.", "search": "The learned potential PET-MAD relaxed 40 starts, which were made by docking it at random sites. Another learned potential relaxed 48 more starts. DFT relaxed 3 of the proposed structures.", "known_errors": ["Against 9 binding energies of H, O and small molecules on Ru, Rh and Ir, derived from measurements, the mean absolute error was 0.33 eV (29% of the mean size) in rev-vdW-DF2, 0.49 (43%) in r²SCAN+rVV10, 0.33 (29%) in optB88-vdW and 0.29 (25%) in RPBE. In rev-vdW-DF2, all of them were too strong. RPBE's error is mostly that of NH₃ and two alkanes, which it binds too weakly or not at all. In rev-vdW-DF2, 7 differences between them of over 0.2 eV (0.61 on average) were 25% off, and 100% had the right sign. So rev-vdW-DF2 missed our pass mark (0.2 eV and 25%, with differences under 50% off and 85% right in sign). Trends between faces are barely tested. No measured case had a halogen, a precursor or a large ligand, or was on Mo or a compound.", "A random 75 early fragments were searched again, about three times as hard and from another seed. In rev-vdW-DF2 that found a state over 0.1 eV lower (3% of a mean formation energy) in 6 of them, by at most 0.8 eV. The larger ones among them had had about 50 to 65 starts on PET-MAD, where later ones have 112."], "first_starts_that_became_something_else_on_PET-MAD": {"2 F*": 39}, "outcome": "No minimum was found in which it stays whole. In rev-vdW-DF2 the lowest of its starts relaxed to 2 F*.", "run_times": ["a search for a fragment's poses with the learned potential PET-MAD (66 atoms): 171 s on 16 vCPUs (Intel Xeon).", "relaxations with a learned potential, and not DFT (66 atoms): 7 s on one shared H100.", "rev-vdW-DF2 relaxation of a slab, 4 runs (64 to 66 atoms): 22 to 289 s each on 16 vCPUs (AMD EPYC, Intel Xeon).", "rev-vdW-DF2 single point on a slab, with a search for lower electronic states, 2 runs (64 atoms): 13 to 132 s each on 16 vCPUs (AMD EPYC).", "r²SCAN+rVV10 single point on a slab, with a search for lower electronic states (64 atoms): 57 s on 16 vCPUs (AMD EPYC).", "optB88-vdW single point on a slab, with a search for lower electronic states (64 atoms): 25 s on 16 vCPUs (AMD EPYC).", "RPBE single point on a slab, with a search for lower electronic states (64 atoms): 15 s on 16 vCPUs (AMD EPYC)."]}